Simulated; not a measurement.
{"formula": "Ba3Cu2Zn2Sb4", "space_group": "P-3m1", "property": "Mössbauer parameters", "of": {"nucleus": "121Sb"}, "method": {"name": "r²SCAN+rVV10", "program": "dft", "known_error": "In our tests its isomer shifts missed 16 measured ones by 0.5 mm/s on average, and its quadrupole couplings missed 83 measured ones of various elements, three of them Sb's, by 10% in the median."}, "notes": ["The parameters are for atoms at rest. Velocities are for the γ ray of 37.13 keV. The coupling is eQVzz, for the ground level's tabulated quadrupole moment Q of −543 mb (Stone, IAEA, INDC(NDS)-0833, 2021). A site's number counts its element's sites in the structure's order.", "The isomer shift is against InSb, from the density at the nucleus by a straight line that is fitted to the measured shifts of 16 sites. In our tests that line put InSb itself at +0.47 mm/s, and not at zero. How well it ranks similar crystals hasn't been tested.", "Spin–orbit coupling is left out, which can move the gradients at and beside Sb. In our tests it moved some heavy elements' by next to nothing, and Bi's in Bi₂Se₃ by over half."], "caution": "The crystal's structure or ground state is in some doubt; see the notes after the results.", "structure": {"cell": {"a": 4.566, "c": 17.454}, "sites": [["Ba", "1a", 0, 0, 0], ["Ba", "2c", 0, 0, 0.2725], ["Cu", "2d", "1/3", "2/3", 0.1371], ["Zn", "2d", "1/3", "2/3", 0.5608], ["Sb", "2d", "1/3", "2/3", 0.4011], ["Sb", "2d", "1/3", "2/3", 0.8639]], "relaxed_in": "r²SCAN+rVV10", "starting_structure": "a calculated one from the Alexandria database"}, "values": {"sites": {"Sb1": {"isomer_shift_mm_per_s": 1.07, "quadrupole_coupling_mm_per_s": 3.19, "Vzz_1e21_V_per_m2": -7.27, "asymmetry": 0, "Vzz_axis": "along c (towards a neighbouring Zn)"}, "Sb2": {"isomer_shift_mm_per_s": 1.68, "quadrupole_coupling_mm_per_s": 4.25, "Vzz_1e21_V_per_m2": -9.69, "asymmetry": 0, "Vzz_axis": "along c"}}, "mean_isomer_shift_mm_per_s": 1.38}, "ground_state": {"method": "r²SCAN+rVV10", "program": "dft", "energy_above_hull_meV_per_atom": 28, "magnetic_order": "none"}, "notes_on_the_results": {"notes": ["By Löwdin's projections, Sb1's valence shell holds 1.67 s and 4.35 p electrons, of which the p orbital along the axis of Vzz holds 1.49 electrons, and the two across it 1.43 each on average; Sb2's valence shell holds 1.53 s and 4.06 p electrons, of which the p orbital along the axis of Vzz holds 1.41 electrons, and the two across it 1.33 each on average. These counts move charge from anions to cations, so they compare only between sites with like neighbours, and to about 0.03 electron. In our tests an imbalance of under 0.2 electron followed the gradient poorly. In a few test crystals an s electron was worth about −19 mm/s of shift, and a p electron +1.", "The remaining notes are on the crystal's structure and ground state.", "The ground state's bands, in r²SCAN+rVV10, touch or overlap only slightly, and that functional can close a real gap."]}, "run_times": {"this_property": ["r²SCAN+rVV10 single point with electric field gradients, 2 runs (11 atoms): 14 s (363 k-points) and 19 s (784 k-points) on 16 vCPUs (AMD EPYC).", "r²SCAN+rVV10 single point (11 atoms, 363 k-points): 17 s on 16 vCPUs (AMD EPYC).", "Together these used 13 vCPU-minutes."]}}